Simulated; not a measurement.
{"pair": "Mn–Y", "atomic_numbers": [25, 39], "series": ["Short-range repulsion between Mn and another atom", "Short-range repulsion between Y and another atom"], "about": "The energy of two neutral atoms as they're pushed together, over that of the separate atoms in the same method. It sets how an ion scatters and slows in plasma etching, sputtering and implantation. Each value is that of the lowest electronic state found with the nuclei at rest. A real collision can be too fast to stay in that state, and can eject electrons, and in a solid the neighbours change the last few eV.", "method": "All-electron calculations in PySCF, spin-unrestricted, with scalar relativity (spin-free X2C), Gaussian nuclei, density fitting and no spin–orbit coupling. The basis is Dyall's uncontracted all-electron triple-zeta one, to which we added even-tempered diffuse functions, and d and f functions in its gaps. It has no counterpoise correction. Of the functionals, r²SCAN is the main one, and only ωB97M-V has a term for dispersion.", "search": "At each distance r²SCAN searched the spins and the numbers of filled σ, π, δ and φ orbitals, in the like double-zeta basis, with real orbitals and the symmetry C2v. It moved one electron at a time, tried the neighbouring distances' configurations and orbitals, and tried opposite spins on the two atoms. The other methods ranked up to twelve of its configurations within 2 eV of its lowest, in that basis. Its own lowest few and each of theirs were then run in the triple-zeta basis, where each method gives its lowest. They all start from r²SCAN's orbitals, so they can miss a state that it puts higher or lacks, as where Hartree–Fock would part the two spins further, or slide into another of the same symmetry. No solution's stability was tested, so one may be a saddle point, and too high. For each free atom, up to eight within 2 eV were run in every method. A d-block atom was also run from every high-spin filling of its s and d orbitals, and of their hybrids. Under about 100 eV, Hartree–Fock then made a like search of its own for the pair, and gives the lower of its two results. MP2 and CCSD(T) weren't run on that search's states.", "correlated_methods": "CCSD(T) is unrestricted MP2 in the triple-zeta basis, plus the difference between CCSD(T) and MP2 in the double-zeta one, without its highest empty orbitals. For the pair it's the lowest over the configurations that are lowest in r²SCAN, ωB97M-V or MP2. A run with an amplitude over 0.6 has broken down, and isn't counted, for the pair or for an atom. CCSD(T) also needs the same Hartree–Fock determinant in both bases. So under 100 eV it isn't given where a jump in the difference between their MP2 correlation energies suggests otherwise, as at about 0.2% of points. MP2 and CCSD(T) correlate the outer 36 of the 64 electrons, and are given only at distances where a gap still lies between those and the rest. In MP2 tests of four heavy pairs that freeze shallow shells, that raised the repulsion by up to 4% at 20 to 110 eV, and by up to 16% at a few eV.", "formulas": "ZBL, Kr–C and Molière aren't calculations of this pair. They're the general screened Coulomb formulas that simulators of sputtering and implantation use, with the last two on Firsov's screening length, as in SDTrimSP's manual (Mutzke et al., report IPP 2019-02).", "numerical_checks": "A sample of 89 pairs was searched again, about twice as widely. Atoms with open d shells are the hardest to search, and there is one such atom in 39 of those pairs, and two in 14. Of the sample's 1845 distances, the second search was over 0.05 eV lower at 5 (at worst by 0.08 eV, for Mg–La at 2.2 Å, or 4% of its energy of 2.11 eV), and the first at 4 (at worst by 0.12 eV, for Br–Zr at 2 Å, or 7.1% of its energy of -1.67 eV). At 24 test geometries of 12 pairs, a much finer grid, exact integrals on the same density, and dropping fewer nearly dependent functions each moved r²SCAN's repulsion by at most 0.004 eV, and at most 0.7%.", "lab_check": "This sort of pair hasn't been checked against measurements, which we have only for pairs of noble gases. Pairs of noble gases missed our check against 26 curves of 14 pairs, which were fitted to the scattering of fast beams between 1954 and 1974, and mostly come from one review (Leonas, Sov. Phys. Usp. 15, 266 (1973)). At the middles of those curves, from 0.4 to 78 eV, r²SCAN's closest approach is off by a mean 5.4% (the mark was 5%, the signed mean is +3.7% and the worst 13%), CCSD(T)'s by 5.4% and the ZBL formula's by 9.7%. In its changes between pairs, of a mean 0.61 Å, r²SCAN is off by 21% (the mark was a third), with the right sign in 219 of the 222 over 0.1 Å.", "doubts": ["Some of these results are doubtful; see the notes after them."], "free_atoms_in_r²SCAN": {"Mn": {"spin": 5, "highest_filled_level_eV": -4.55}, "Y": {"spin": 1, "highest_filled_level_eV": -3.2}}, "energies_eV": [{"distance_Å": 0.25, "r²SCAN": 10021.6, "LDA": 9999.0, "PBE0": 10016.3, "ωB97M-V": 10022.0, "Hartree–Fock": 10031.7, "ZBL": 10177.9, "Kr–C": 10037.8, "Molière": 10042.4}, {"distance_Å": 0.3, "r²SCAN": 6657.8, "LDA": 6638.4, "PBE0": 6654.2, "ωB97M-V": 6659.0, "Hartree–Fock": 6670.1, "ZBL": 6598.2, "Kr–C": 6554.0, "Molière": 6789.3}, {"distance_Å": 0.35, "r²SCAN": 4426.0, "LDA": 4411.2, "PBE0": 4423.3, "ωB97M-V": 4427.2, "Hartree–Fock": 4433.6, "MP2": 4429.6, "CCSD(T)": 4430.3, "ZBL": 4465.0, "Kr–C": 4456.3, "Molière": 4803.6}, {"distance_Å": 0.4, "r²SCAN": 3054.7, "LDA": 3043.4, "PBE0": 3053.1, "ωB97M-V": 3056.3, "Hartree–Fock": 3061.8, "MP2": 3057.2, "CCSD(T)": 3058.3, "ZBL": 3124.4, "Kr–C": 3125.2, "Molière": 3509.3}, {"distance_Å": 0.45, "r²SCAN": 2192.6, "LDA": 2182.2, "PBE0": 2191.8, "ωB97M-V": 2194.3, "Hartree–Fock": 2201.7, "MP2": 2193.8, "CCSD(T)": 2196.1, "ZBL": 2246.0, "Kr–C": 2246.8, "Molière": 2623.6}, {"distance_Å": 0.5, "r²SCAN": 1608.4, "LDA": 1598.5, "PBE0": 1607.6, "ωB97M-V": 1609.4, "Hartree–Fock": 1618.3, "MP2": 1607.9, "CCSD(T)": 1610.6, "ZBL": 1650.5, "Kr–C": 1648.8, "Molière": 1995.3}, {"distance_Å": 0.6, "r²SCAN": 905.4, "LDA": 897.8, "PBE0": 904.7, "ωB97M-V": 906.3, "Hartree–Fock": 913.0, "MP2": 905.4, "CCSD(T)": 907.3, "ZBL": 938.8, "Kr–C": 933.3, "Molière": 1196.4}, {"distance_Å": 0.7, "r²SCAN": 527.3, "LDA": 521.2, "PBE0": 527.5, "ωB97M-V": 528.9, "Hartree–Fock": 535.9, "MP2": 528.1, "CCSD(T)": 529.9, "ZBL": 562.6, "Kr–C": 556.3, "Molière": 741.4}, {"distance_Å": 0.8, "r²SCAN": 299.7, "LDA": 294.5, "PBE0": 300.0, "ωB97M-V": 301.3, "Hartree–Fock": 309.0, "MP2": 297.6, "CCSD(T)": 301.4, "ZBL": 350.5, "Kr–C": 344.8, "Molière": 469.9}, {"distance_Å": 0.9, "r²SCAN": 173.0, "LDA": 168.6, "PBE0": 173.5, "ωB97M-V": 174.4, "Hartree–Fock": 183.0, "MP2": 170.7, "CCSD(T)": 174.7, "ZBL": 225.0, "Kr–C": 220.1, "Molière": 302.7}, {"distance_Å": 1.0, "r²SCAN": 102.5, "LDA": 98.49, "PBE0": 103.0, "ωB97M-V": 103.8, "Hartree–Fock": 112.8, "MP2": 99.63, "CCSD(T)": 104.1, "ZBL": 148.0, "Kr–C": 143.7, "Molière": 197.5}, {"distance_Å": 1.1, "r²SCAN": 61.64, "LDA": 57.91, "PBE0": 62.3, "ωB97M-V": 63.06, "Hartree–Fock": 72.52, "MP2": 58.04, "CCSD(T)": 63.28, "ZBL": 99.45, "Kr–C": 95.41, "Molière": 130.2}, {"distance_Å": 1.2, "r²SCAN": 37.09, "LDA": 33.49, "PBE0": 37.85, "ωB97M-V": 38.58, "Hartree–Fock": 48.23, "MP2": 32.48, "CCSD(T)": 38.67, "ZBL": 68.07, "Kr–C": 64.21, "Molière": 86.55}, {"distance_Å": 1.3, "r²SCAN": 22.0, "LDA": 18.5, "PBE0": 22.87, "ωB97M-V": 23.57, "Hartree–Fock": 32.79, "MP2": 16.27, "CCSD(T)": 23.47, "ZBL": 47.37, "Kr–C": 43.67, "Molière": 57.93}, {"distance_Å": 1.4, "r²SCAN": 12.79, "LDA": 9.396, "PBE0": 13.77, "ωB97M-V": 14.45, "Hartree–Fock": 23.16, "MP2": 6.097, "CCSD(T)": 14.17, "ZBL": 33.48, "Kr–C": 29.94, "Molière": 39.01}, {"distance_Å": 1.5, "r²SCAN": 7.025, "LDA": 4.09, "PBE0": 8.033, "ωB97M-V": 8.86, "Hartree–Fock": 16.52, "MP2": 0.672, "CCSD(T)": 8.834, "ZBL": 23.99, "Kr–C": 20.67, "Molière": 26.4}, {"distance_Å": 1.6, "r²SCAN": 3.594, "LDA": 0.926, "PBE0": 4.695, "ωB97M-V": 5.521, "Hartree–Fock": 12.15, "MP2": -0.705, "CCSD(T)": 5.569, "ZBL": 17.42, "Kr–C": 14.35, "Molière": 17.95}, {"distance_Å": 1.8, "r²SCAN": 0.744, "LDA": -1.648, "PBE0": 1.606, "ωB97M-V": 2.382, "Hartree–Fock": 6.873, "MP2": -0.433, "CCSD(T)": 2.363, "ZBL": 9.503, "Kr–C": 7.013, "Molière": 8.388}, {"distance_Å": 2.0, "r²SCAN": -0.414, "LDA": -2.487, "PBE0": 0.481, "ωB97M-V": 1.292, "Hartree–Fock": 4.013, "MP2": 2.362, "CCSD(T)": 1.193, "ZBL": 5.392, "Kr–C": 3.475, "Molière": 3.969}, {"distance_Å": 2.2, "r²SCAN": -0.713, "LDA": -2.361, "PBE0": -0.023, "ωB97M-V": 0.635, "Hartree–Fock": 2.274, "MP2": 1.458, "CCSD(T)": 0.681, "ZBL": 3.158, "Kr–C": 1.74, "Molière": 1.897}], "closest_approach": {"about": "The turning point of a head-on collision with that energy in the centre-of-mass frame, by interpolating each method's energies.", "values": [{"energy_eV": 1, "distance_Å": {"r²SCAN": 1.772, "LDA": 1.597, "PBE0": 1.889, "ωB97M-V": 2.076, "CCSD(T)": 2.059, "ZBL": 2.662, "Kr–C": 2.362, "Molière": 2.375}, "formulas'_errors_in_%_of_r²SCAN's_distance": {"ZBL": 50.2, "Kr–C": 33.3, "Molière": 34.1}, "of_the_methods_but_Hartree–Fock": {"spread_in_%_of_r²SCAN's_distance": 27.0, "against_ZBL": "all stop the atoms closer together"}}, {"energy_eV": 3, "distance_Å": {"r²SCAN": 1.627, "LDA": 1.528, "PBE0": 1.684, "ωB97M-V": 1.739, "Hartree–Fock": 2.104, "MP2": 1.443, "CCSD(T)": 1.74, "ZBL": 2.22, "Kr–C": 2.042, "Molière": 2.076}, "formulas'_errors_in_%_of_r²SCAN's_distance": {"ZBL": 36.4, "Kr–C": 25.5, "Molière": 27.6}, "of_the_methods_but_Hartree–Fock": {"spread_in_%_of_r²SCAN's_distance": 18.3, "against_ZBL": "all stop the atoms closer together"}}, {"energy_eV": 10, "distance_Å": {"r²SCAN": 1.442, "LDA": 1.391, "PBE0": 1.46, "ωB97M-V": 1.475, "Hartree–Fock": 1.666, "MP2": 1.355, "CCSD(T)": 1.473, "ZBL": 1.783, "Kr–C": 1.7, "Molière": 1.753}, "formulas'_errors_in_%_of_r²SCAN's_distance": {"ZBL": 23.6, "Kr–C": 17.9, "Molière": 21.6}, "of_the_methods_but_Hartree–Fock": {"spread_in_%_of_r²SCAN's_distance": 8.3, "against_ZBL": "all stop the atoms closer together"}}, {"energy_eV": 30, "distance_Å": {"r²SCAN": 1.241, "LDA": 1.219, "PBE0": 1.246, "ωB97M-V": 1.251, "Hartree–Fock": 1.325, "MP2": 1.213, "CCSD(T)": 1.251, "ZBL": 1.432, "Kr–C": 1.4, "Molière": 1.467}, "formulas'_errors_in_%_of_r²SCAN's_distance": {"ZBL": 15.4, "Kr–C": 12.8, "Molière": 18.2}, "of_the_methods_but_Hartree–Fock": {"spread_in_%_of_r²SCAN's_distance": 3.1, "against_ZBL": "all stop the atoms closer together"}}, {"energy_eV": 100, "distance_Å": {"r²SCAN": 1.005, "LDA": 0.997, "PBE0": 1.006, "ωB97M-V": 1.007, "Hartree–Fock": 1.026, "MP2": 0.999, "CCSD(T)": 1.008, "ZBL": 1.099, "Kr–C": 1.088, "Molière": 1.164}, "formulas'_errors_in_%_of_r²SCAN's_distance": {"ZBL": 9.3, "Kr–C": 8.3, "Molière": 15.9}, "of_the_methods_but_Hartree–Fock": {"spread_in_%_of_r²SCAN's_distance": 1.1, "against_ZBL": "all stop the atoms closer together"}}, {"energy_eV": 300, "distance_Å": {"r²SCAN": 0.8, "LDA": 0.797, "PBE0": 0.8, "ωB97M-V": 0.801, "Hartree–Fock": 0.806, "MP2": 0.799, "CCSD(T)": 0.801, "ZBL": 0.834, "Kr–C": 0.83, "Molière": 0.902}, "formulas'_errors_in_%_of_r²SCAN's_distance": {"ZBL": 4.3, "Kr–C": 3.8, "Molière": 12.8}, "of_the_methods_but_Hartree–Fock": {"spread_in_%_of_r²SCAN's_distance": 0.5, "against_ZBL": "all stop the atoms closer together"}}, {"energy_eV": 1000, "distance_Å": {"r²SCAN": 0.582, "LDA": 0.581, "PBE0": 0.582, "ωB97M-V": 0.582, "Hartree–Fock": 0.584, "MP2": 0.582, "CCSD(T)": 0.582, "ZBL": 0.588, "Kr–C": 0.587, "Molière": 0.637}, "formulas'_errors_in_%_of_r²SCAN's_distance": {"ZBL": 1.1, "Kr–C": 0.9, "Molière": 9.4}, "of_the_methods_but_Hartree–Fock": {"spread_in_%_of_r²SCAN's_distance": 0.3, "against_ZBL": "all stop the atoms closer together"}}, {"energy_eV": 3000, "distance_Å": {"r²SCAN": 0.4026, "LDA": 0.4021, "PBE0": 0.4025, "ωB97M-V": 0.4027, "Hartree–Fock": 0.4029, "MP2": 0.4027, "CCSD(T)": 0.4028, "ZBL": 0.406, "Kr–C": 0.406, "Molière": 0.4265}, "formulas'_errors_in_%_of_r²SCAN's_distance": {"ZBL": 0.8, "Kr–C": 0.8, "Molière": 5.9}, "of_the_methods_but_Hartree–Fock": {"spread_in_%_of_r²SCAN's_distance": 0.2, "against_ZBL": "all stop the atoms closer together"}}]}, "momentum_transfer_cross_section": {"about": "The classical scattering integral of 1 − cos θ over the impact area, at that energy in the centre-of-mass frame, by our own quadrature. A calculated curve counts only where it's positive, so the pair's attraction is left out. The nuclear stopping is the energy that the moving atom loses to one at rest, integrated over the impact area, and so is that area times half its loss in a head-on collision. It's for the elements' mean masses, and leaves out electronic stopping.", "values": [{"energy_eV": 100, "area_Å²": {"r²SCAN": 3.63, "LDA": 3.58, "PBE0": 3.63, "ZBL": 4.46, "Kr–C": 4.35, "Molière": 4.91}, "formulas'_errors_in_%_of_r²SCAN's_area": {"ZBL": 22.7, "Kr–C": 19.9, "Molière": 35.2}, "nuclear_stopping": {"Mn on Y": {"energy_in_the_laboratory_eV": 162, "eV_Å²": {"r²SCAN": 277.0, "ZBL": 340.0}}, "Y on Mn": {"energy_in_the_laboratory_eV": 262, "eV_Å²": {"r²SCAN": 449.0, "ZBL": 551.0}}}}, {"energy_eV": 300, "area_Å²": {"r²SCAN": 2.35, "LDA": 2.33, "PBE0": 2.35, "ZBL": 2.64, "Kr–C": 2.62, "Molière": 3.06}, "formulas'_errors_in_%_of_r²SCAN's_area": {"ZBL": 12.5, "Kr–C": 11.4, "Molière": 30.1}, "nuclear_stopping": {"Mn on Y": {"energy_in_the_laboratory_eV": 485, "eV_Å²": {"r²SCAN": 539.0, "ZBL": 606.0}}, "Y on Mn": {"energy_in_the_laboratory_eV": 785, "eV_Å²": {"r²SCAN": 872.0, "ZBL": 981.0}}}}, {"energy_eV": 1000, "area_Å²": {"r²SCAN": 1.33, "LDA": 1.32, "PBE0": 1.33, "ZBL": 1.37, "Kr–C": 1.36, "Molière": 1.62}, "formulas'_errors_in_%_of_r²SCAN's_area": {"ZBL": 3.1, "Kr–C": 2.7, "Molière": 21.8}, "nuclear_stopping": {"Mn on Y": {"energy_in_the_laboratory_eV": 1618, "eV_Å²": {"r²SCAN": 1010.0, "ZBL": 1050.0}}, "Y on Mn": {"energy_in_the_laboratory_eV": 2618, "eV_Å²": {"r²SCAN": 1640.0, "ZBL": 1690.0}}}}, {"energy_eV": 3000, "area_Å²": {"r²SCAN": 0.675, "LDA": 0.673, "PBE0": 0.675, "ZBL": 0.683, "Kr–C": 0.683, "Molière": 0.783}, "formulas'_errors_in_%_of_r²SCAN's_area": {"ZBL": 1.2, "Kr–C": 1.2, "Molière": 15.9}, "nuclear_stopping": {"Mn on Y": {"energy_in_the_laboratory_eV": 4854, "eV_Å²": {"r²SCAN": 1550.0, "ZBL": 1570.0}}, "Y on Mn": {"energy_in_the_laboratory_eV": 7855, "eV_Å²": {"r²SCAN": 2500.0, "ZBL": 2530.0}}}}]}, "electronic_states": {"about": "In r²SCAN. The screening is the energy as a share of the bare nuclei's repulsion. The spin is the excess of electrons with one spin over those with the other, or 2S. Where S² is well over S(S + 1), the determinant mixes several spin states, and its spin needn't be the true ground state's. Other methods' spins are given where their lowest configuration's differs. A dipole is positive if the second atom's end is. The next configuration's energy is over the lowest's, and is given only where one that was run lies within 1 eV. It has to differ in its numbers of σ, π, δ or φ electrons, or of doubly filled orbitals.", "values": [{"distance_Å": 0.25, "screening": 0.178, "electrons": "26 σ, 26 π, 12 δ", "spin": 2, "S²": 2.01, "highest_filled_level_eV": -4.53, "dipole_D": 4.4, "starts_tried": 10}, {"distance_Å": 0.3, "screening": 0.142, "electrons": "26 σ, 26 π, 12 δ", "spin": 4, "S²": 6.01, "highest_filled_level_eV": -5.0, "dipole_D": 2.82, "spin_in_other_methods": {"LDA": 2, "PBE0": 2, "ωB97M-V": 2}, "next_configuration_eV": 0.04, "starts_tried": 16}, {"distance_Å": 0.35, "screening": 0.11, "electrons": "27 σ, 26 π, 11 δ", "spin": 4, "S²": 6.01, "highest_filled_level_eV": -5.08, "dipole_D": 2.85, "spin_in_other_methods": {"LDA": 0, "ωB97M-V": 0, "CCSD(T)": 0}, "next_configuration_eV": 0.3, "starts_tried": 19}, {"distance_Å": 0.4, "screening": 0.087, "electrons": "27 σ, 26 π, 11 δ", "spin": 4, "S²": 6.01, "highest_filled_level_eV": -4.72, "dipole_D": 2.47, "starts_tried": 22}, {"distance_Å": 0.45, "screening": 0.0703, "electrons": "26 σ, 28 π, 10 δ", "spin": 0, "S²": 1.01, "highest_filled_level_eV": -4.54, "dipole_D": 1.55, "spin_in_other_methods": {"LDA": 2, "PBE0": 2, "ωB97M-V": 2, "Hartree–Fock": 4, "MP2": 2, "CCSD(T)": 2}, "next_configuration_eV": 0.24, "starts_tried": 24}, {"distance_Å": 0.5, "screening": 0.0573, "electrons": "27 σ, 28 π, 9 δ", "spin": 2, "S²": 2.01, "highest_filled_level_eV": -2.92, "dipole_D": -1.07, "spin_in_other_methods": {"LDA": 0, "PBE0": 0, "ωB97M-V": 0, "Hartree–Fock": 0, "MP2": 0, "CCSD(T)": 0}, "next_configuration_eV": 0.07, "starts_tried": 17}, {"distance_Å": 0.6, "screening": 0.0387, "electrons": "28 σ, 28 π, 8 δ", "spin": 0, "S²": 0.06, "highest_filled_level_eV": -3.1, "dipole_D": -2.97, "next_configuration_eV": 0.72, "starts_tried": 13}, {"distance_Å": 0.7, "screening": 0.0263, "electrons": "28 σ, 28 π, 8 δ", "spin": 0, "S²": 0.49, "highest_filled_level_eV": -2.81, "dipole_D": -2.61, "spin_in_other_methods": {"Hartree–Fock": 2, "MP2": 2}, "next_configuration_eV": 0.3, "starts_tried": 12}, {"distance_Å": 0.8, "screening": 0.0171, "electrons": "28 σ, 28 π, 8 δ", "spin": 0, "S²": 0.0, "highest_filled_level_eV": -2.77, "dipole_D": 0.72, "spin_in_other_methods": {"Hartree–Fock": 2}, "starts_tried": 8}, {"distance_Å": 0.9, "screening": 0.0111, "electrons": "28 σ, 28 π, 8 δ", "spin": 0, "S²": 0.0, "highest_filled_level_eV": -4.45, "dipole_D": 0.26, "starts_tried": 5}, {"distance_Å": 1.0, "screening": 0.0073, "electrons": "28 σ, 28 π, 8 δ", "spin": 0, "S²": 0.0, "highest_filled_level_eV": -5.47, "dipole_D": 0.02, "starts_tried": 5}, {"distance_Å": 1.1, "screening": 0.00483, "electrons": "28 σ, 28 π, 8 δ", "spin": 0, "S²": 0.0, "highest_filled_level_eV": -4.13, "dipole_D": 0.03, "starts_tried": 11}, {"distance_Å": 1.2, "screening": 0.00317, "electrons": "28 σ, 28 π, 8 δ", "spin": 0, "S²": 0.0, "highest_filled_level_eV": -3.25, "dipole_D": 0.17, "spin_in_other_methods": {"Hartree–Fock": 2}, "starts_tried": 15}, {"distance_Å": 1.3, "screening": 0.00204, "electrons": "28 σ, 28 π, 8 δ", "spin": 0, "S²": 0.0, "highest_filled_level_eV": -2.67, "dipole_D": 0.43, "spin_in_other_methods": {"Hartree–Fock": 2}, "next_configuration_eV": 0.87, "starts_tried": 15}, {"distance_Å": 1.4, "screening": 0.00128, "electrons": "28 σ, 28 π, 8 δ", "spin": 0, "S²": 0.0, "highest_filled_level_eV": -2.29, "dipole_D": 0.79, "spin_in_other_methods": {"Hartree–Fock": 2}, "next_configuration_eV": 0.19, "starts_tried": 18}, {"distance_Å": 1.5, "screening": 0.000751, "electrons": "29 σ, 28 π, 7 δ", "spin": 2, "S²": 2.01, "highest_filled_level_eV": -3.09, "dipole_D": 2.93, "spin_in_other_methods": {"LDA": 0, "MP2": 0, "CCSD(T)": 0}, "next_configuration_eV": 0.37, "starts_tried": 18}, {"distance_Å": 1.6, "screening": 0.00041, "electrons": "29 σ, 28 π, 7 δ", "spin": 2, "S²": 2.03, "highest_filled_level_eV": -3.3, "dipole_D": 2.93, "spin_in_other_methods": {"Hartree–Fock": 4, "MP2": 0}, "next_configuration_eV": 0.87, "starts_tried": 19}, {"distance_Å": 1.8, "screening": 9.54e-05, "electrons": "30 σ, 28 π, 6 δ", "spin": 2, "S²": 2.6, "highest_filled_level_eV": -3.24, "dipole_D": 0.87, "spin_in_other_methods": {"Hartree–Fock": 4, "MP2": 0}, "next_configuration_eV": 0.07, "starts_tried": 20}, {"distance_Å": 2.0, "screening": -5.9e-05, "electrons": "30 σ, 28 π, 6 δ", "spin": 2, "S²": 2.96, "highest_filled_level_eV": -3.11, "dipole_D": 1.51, "spin_in_other_methods": {"Hartree–Fock": 4, "MP2": 4}, "next_configuration_eV": 0.39, "starts_tried": 18}, {"distance_Å": 2.2, "screening": -0.000112, "electrons": "30 σ, 28 π, 6 δ", "spin": 2, "S²": 3.57, "highest_filled_level_eV": -2.85, "dipole_D": 2.3, "spin_in_other_methods": {"PBE0": 4, "ωB97M-V": 4, "Hartree–Fock": 4, "MP2": 4, "CCSD(T)": 4}, "next_configuration_eV": 0.01, "starts_tried": 22}]}, "convergence_with_the_basis": [{"distance_Å": 0.4, "r²SCAN_eV": {"double_zeta": 3086.3, "triple_zeta": 3054.7, "quadruple_zeta": 3051.1}, "triple_over_quadruple_in_%": 0.1}, {"distance_Å": 0.8, "r²SCAN_eV": {"double_zeta": 302.4, "triple_zeta": 299.7, "quadruple_zeta": 299.0}, "triple_over_quadruple_in_%": 0.2}, {"distance_Å": 1.2, "r²SCAN_eV": {"double_zeta": 37.55, "triple_zeta": 37.09, "quadruple_zeta": 36.93}, "triple_over_quadruple_in_%": 0.4}, {"distance_Å": 1.6, "r²SCAN_eV": {"double_zeta": 3.631, "triple_zeta": 3.594, "quadruple_zeta": 3.541}, "triple_over_quadruple_in_%": 1.5}], "against_VASP": {"about": "How close VASP's PAW files can come. These are other runs than those above: r²SCAN without spin and with Fermi smearing of 0.3 eV, for the pair and its atoms, so that both codes treat spin and occupations alike. The values are free energies. VASP had its PBE-made files, a cubic box of 11 Å and the stated cutoff. Its error is against PySCF with all electrons, and includes those of its frozen cores, its overlapping spheres, its cutoff and its box, and that of PySCF's basis. The box's reached 3.5% in tests with Cs, at 3 eV. VASP's error is given as a percentage only where the all-electron repulsion is over 3 eV. A null is a run that didn't converge or finish, as VASP's may not where its spheres overlap far.", "values": [{"distance_Å": 0.9, "all_electrons_eV": 168.4, "VASP_eV": {"Mn and Y_sv at 400 eV": 139.0, "Mn_pv and Y_sv at 400 eV": 216.2, "Mn_sv_GW and Y_sv_GW at 900 eV": 186.7}, "error_in_%": {"Mn and Y_sv at 400 eV": -17.5, "Mn_pv and Y_sv at 400 eV": 28.4, "Mn_sv_GW and Y_sv_GW at 900 eV": 10.9}}, {"distance_Å": 1.0, "all_electrons_eV": 97.85, "VASP_eV": {"Mn and Y_sv at 400 eV": 79.15, "Mn_pv and Y_sv at 400 eV": 130.1, "Mn_sv_GW and Y_sv_GW at 900 eV": 106.3}, "error_in_%": {"Mn and Y_sv at 400 eV": -19.1, "Mn_pv and Y_sv at 400 eV": 32.9, "Mn_sv_GW and Y_sv_GW at 900 eV": 8.6}}, {"distance_Å": 1.1, "all_electrons_eV": 57.03, "VASP_eV": {"Mn and Y_sv at 400 eV": 43.34, "Mn_pv and Y_sv at 400 eV": 80.57, "Mn_sv_GW and Y_sv_GW at 900 eV": 59.66}, "error_in_%": {"Mn and Y_sv at 400 eV": -24.0, "Mn_pv and Y_sv at 400 eV": 41.3, "Mn_sv_GW and Y_sv_GW at 900 eV": 4.6}}, {"distance_Å": 1.2, "all_electrons_eV": 32.44, "VASP_eV": {"Mn and Y_sv at 400 eV": 23.84, "Mn_pv and Y_sv at 400 eV": 49.77, "Mn_sv_GW and Y_sv_GW at 900 eV": 32.93}, "error_in_%": {"Mn and Y_sv at 400 eV": -26.5, "Mn_pv and Y_sv at 400 eV": 53.4, "Mn_sv_GW and Y_sv_GW at 900 eV": 1.5}}, {"distance_Å": 1.3, "all_electrons_eV": 17.25, "VASP_eV": {"Mn and Y_sv at 400 eV": 13.44, "Mn_pv and Y_sv at 400 eV": 28.03, "Mn_sv_GW and Y_sv_GW at 900 eV": 17.15}, "error_in_%": {"Mn and Y_sv at 400 eV": -22.1, "Mn_pv and Y_sv at 400 eV": 62.5, "Mn_sv_GW and Y_sv_GW at 900 eV": -0.6}}, {"distance_Å": 1.4, "all_electrons_eV": 7.878, "VASP_eV": {"Mn and Y_sv at 400 eV": 6.764, "Mn_pv and Y_sv at 400 eV": 13.44, "Mn_sv_GW and Y_sv_GW at 900 eV": 7.69}, "error_in_%": {"Mn and Y_sv at 400 eV": -14.1, "Mn_pv and Y_sv at 400 eV": 70.7, "Mn_sv_GW and Y_sv_GW at 900 eV": -2.4}}, {"distance_Å": 1.5, "all_electrons_eV": 2.256, "VASP_eV": {"Mn and Y_sv at 400 eV": 2.13, "Mn_pv and Y_sv at 400 eV": 4.75, "Mn_sv_GW and Y_sv_GW at 900 eV": 2.113}}, {"distance_Å": 1.6, "all_electrons_eV": -0.964, "VASP_eV": {"Mn and Y_sv at 400 eV": -0.812, "Mn_pv and Y_sv at 400 eV": 0.073, "Mn_sv_GW and Y_sv_GW at 900 eV": -1.051}}, {"distance_Å": 1.8, "all_electrons_eV": -3.552, "VASP_eV": {"Mn and Y_sv at 400 eV": -3.405, "Mn_pv and Y_sv at 400 eV": -3.302, "Mn_sv_GW and Y_sv_GW at 900 eV": -3.587}}, {"distance_Å": 2.0, "all_electrons_eV": -4.03, "VASP_eV": {"Mn and Y_sv at 400 eV": -3.962, "Mn_pv and Y_sv at 400 eV": -3.917, "Mn_sv_GW and Y_sv_GW at 900 eV": -4.043}}, {"distance_Å": 2.2, "all_electrons_eV": -3.832, "VASP_eV": {"Mn and Y_sv at 400 eV": -3.801, "Mn_pv and Y_sv at 400 eV": -3.772, "Mn_sv_GW and Y_sv_GW at 900 eV": -3.83}}]}, "notes_on_the_results": {"doubts": ["At 0.7, 1.6, 1.8, 2 Å a coupled-cluster amplitude is over 0.25, so one determinant describes the pair poorly, and MP2 and CCSD(T) are less sure there.", "At 1.2, 1.3, 1.4, 1.5, 1.6, 1.8 Å MP2 is over 1.5 eV and over 10% from CCSD(T), so its second order isn't enough there."]}, "run_times": ["a free atom's levels in PySCF, in r²SCAN and then Hartree–Fock, to choose its frozen core, 2 runs (1 atoms): 4 to 7 s each on 16 vCPUs (AMD EPYC).", "all-electron runs of a free atom in PySCF: a search of its configurations in r²SCAN, and then LDA, PBE0, ωB97M-V, Hartree–Fock, MP2 and CCSD(T), 2 runs (1 atoms): 37 to 235 s each on 16 vCPUs (AMD EPYC).", "all-electron runs of the pair at each distance in PySCF: a search of its configurations in r²SCAN, and then LDA, PBE0, ωB97M-V, Hartree–Fock, MP2 and CCSD(T) (2 atoms): 8,513 s on 32 vCPUs (AMD EPYC).", "a search of the pair's configurations, in all-electron Hartree–Fock in PySCF (2 atoms): 3,083 s on 16 vCPUs (AMD EPYC).", "all-electron runs of a free atom in PySCF, from each high-spin filling of its s and d orbitals: r²SCAN, LDA, PBE0, ωB97M-V, Hartree–Fock, MP2 and CCSD(T), 2 runs (1 atoms): 79 to 171 s each on 16 vCPUs (AMD EPYC, Intel Xeon).", "all-electron r²SCAN single points without spin in PySCF, of the pair and its atoms (2 atoms): 163 s on 16 vCPUs (AMD EPYC)."]}